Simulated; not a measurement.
{"material": "amorphous Hf₀.₆Si₀.₄O₁.₂₂N₀.₅₂ on 4H-SiC", "family": "amorphous insulators on GaN and silicon carbide", "design": {"channel": "4H-SiC", "host": "Hf", "guest": "Si", "share": 0.4, "nitrogen": 0.3}, "what": "one periodic stack of amorphous Hf₀.₆Si₀.₄O₁.₂₂N₀.₅₂ and 4H-SiC(0001), with two interfaces", "formula": "Hf24C120H24N24O56Si136", "method": "Quenched from the melt with the learned potential PET-MAD, and partly relaxed in r²SCAN with the channel's inner planes held. The barriers use this stack's line-up, HSE06 edges for the channel, and dielectric-dependent PBE0 edges for the vibrating glass. The channel is two mirrored halves, whose backs are capped with hydrogen and face each other across a gap.", "check_against_measurements": {"summary": "Barriers for holes were compared with 18 photoemission values from three groups, mostly of simple oxides on GaN. A change of insulator within one group's values was 0.63 eV off, against 1.03 eV for predicting no change, but among the metal oxides alone it was hardly better than predicting no change. Barriers for electrons failed the same check (1.6 eV off, no better than no change), and oxynitrides, the interface's own dipole and the other properties are unchecked.", "properties": {"barrier for holes": {"bar": "missed, with an error in a change of 0.63 eV, where 0.5 was allowed and predicting no change gives 1.03", "least_change_taken_as_resolved": "0.65 eV"}}, "failed": {"barrier for electrons": "an error in a change of 1.63 eV, against a bar of 0.50 and 1.60 for predicting no change"}}, "known_limit": "Against 12 measured cases on GaN and SiC, ten of this method's conduction edges were within about 0.8 eV, as often high as low. MgO's was about 3 eV too low, and that of an oxide of Al and Ti 1.5 eV too high. So a change in the barrier for electrons between insulators was no better than predicting none.", "caveats": ["By our own rule, a cell is partly crystallised if its cations' strongest Bragg peak is over half a perfect crystal's. Glassy ones have 0.15 to 0.4 of it, and some lie between.", "The hybrid's gaps of these glasses can miss those of real films by about 2 eV either way. Silica's is 9.9 eV against a measured 8.9 (Afanas'ev and Stesmans, 2000), and MgO's barriers on GaN are 2.3 eV for holes and 0.1 for electrons, against a measured 1.2 and 2.8 (Supardan and colleagues, 2019)."], "against_photoemission": "This very pair wasn't compared. In the check's HfO₂ on 4H-SiC, the insulator's conduction edge over the channel's valence edge is 0.23 eV above one group's measured value, and the barrier for holes is 0.57 eV above one group's measured value. Nitrogen moves the valence edge, and this design may miss by another amount.", "quench_ps": 13.8, "partly_crystallised": false, "strongest_bragg_peak_of_the_cations": 0.204, "barriers_ev": {"electrons": 0.652, "holes": 1.354}, "r2scan_gap_at_one_k_point_ev": 2.714, "largest_force_left_ev_angstrom": 0.062, "structure_from_learned_potential": {"lattice_angstrom": [[9.228, 5.328, 0.0], [-9.228, 5.328, 0.0], [0.0, 0.0, 45.619]], "sites_fractional": [["Si", 0.0029, 0.5042, 0.6011], ["Si", 0.1657, 0.8368, 0.6018], ["Si", 0.001, 0.0016, 0.6019], ["Si", 0.1621, 0.3298, 0.6006], ["Si", 0.3347, 0.6787, 0.6017], ["Si", 0.3362, 0.1741, 0.6025], ["Si", 0.5083, 0.5063, 0.6016], ["Si", 0.6664, 0.838, 0.6021], ["Si", 0.505, 0.0081, 0.6013], ["Si", 0.668, 0.3384, 0.6], ["Si", 0.8354, 0.669, 0.6017], ["Si", 0.8357, 0.171, 0.5971], ["C", 0.1676, 0.6717, 0.5872], ["C", 0.3352, 0.0047, 0.5889], ["C", 0.1673, 0.1676, 0.5874], ["C", 0.3339, 0.5045, 0.5899], ["C", 0.5015, 0.8395, 0.5874], ["C", 0.5008, 0.3376, 0.5866], ["C", 0.67, 0.6726, 0.5873], ["C", 0.8345, 0.002, 0.5871], ["C", 0.6678, 0.1706, 0.5861], ["C", 0.8366, 0.5041, 0.5873], ["C", 0.0009, 0.8361, 0.5873], ["C", 0.0028, 0.3382, 0.5857], ["Si", 0.1667, 0.6676, 0.5457], ["Si", 0.3335, 0.0008, 0.5463], ["Si", 0.1667, 0.1666, 0.5458], ["Si", 0.3334, 0.5009, 0.5465], ["Si", 0.5001, 0.8343, 0.5458], ["Si", 0.4998, 0.3341, 0.5456], ["Si", 0.6674, 0.6677, 0.546], ["Si", 0.8335, 0.9995, 0.5456], ["Si", 0.6662, 0.1669, 0.545], ["Si", 0.834, 0.5011, 0.5458], ["Si", 0.0001, 0.8337, 0.5459], ["Si", 0.0009, 0.3346, 0.5448], ["C", 0.1667, 0.5, 0.5319], ["C", 0.3333, 0.8333, 0.5319], ["C", 0.1667, 1.0, 0.5319], ["C", 0.3333, 0.3333, 0.5319], ["C", 0.5, 0.6667, 0.5319], ["C", 0.5, 0.1667, 0.5319], ["C", 0.6667, 0.5, 0.5319], ["C", 0.8333, 0.8333, 0.5319], ["C", 0.6667, 1.0, 0.5319], ["C", 0.8333, 0.3333, 0.5319], ["C", 0.0, 0.6667, 0.5319], ["C", 0.0, 0.1667, 0.5319], ["Si", 0.1667, 0.5, 0.4903], ["Si", 0.3333, 0.8333, 0.4903], ["Si", 0.1667, 1.0, 0.4903], ["Si", 0.3333, 0.3333, 0.4903], ["Si", 0.5, 0.6667, 0.4903], ["Si", 0.5, 0.1667, 0.4903], ["Si", 0.6667, 0.5, 0.4903], ["Si", 0.8333, 0.8333, 0.4903], ["Si", 0.6667, 1.0, 0.4903], ["Si", 0.8333, 0.3333, 0.4903], ["Si", 0.0, 0.6667, 0.4903], ["Si", 0.0, 0.1667, 0.4903], ["C", 0.1667, 0.6667, 0.4765], ["C", 0.3333, 0.0, 0.4765], ["C", 0.1667, 0.1667, 0.4765], ["C", 0.3333, 0.5, 0.4765], ["C", 0.5, 0.8333, 0.4765], ["C", 0.5, 0.3333, 0.4765], ["C", 0.6667, 0.6667, 0.4765], ["C", 0.8333, 0.0, 0.4765], ["C", 0.6667, 0.1667, 0.4765], ["C", 0.8333, 0.5, 0.4765], ["C", 0.0, 0.8333, 0.4765], ["C", 0.0, 0.3333, 0.4765], ["Si", 0.1667, 0.6667, 0.4351], ["Si", 0.3333, 0.0, 0.4351], ["Si", 0.1667, 0.1667, 0.4351], ["Si", 0.3333, 0.5, 0.4351], ["Si", 0.5, 0.8333, 0.4351], ["Si", 0.5, 0.3333, 0.4351], ["Si", 0.6667, 0.6667, 0.4351], ["Si", 0.8333, 0.0, 0.4351], ["Si", 0.6667, 0.1667, 0.4351], ["Si", 0.8333, 0.5, 0.4351], ["Si", 0.0, 0.8333, 0.4351], ["Si", 0.0, 0.3333, 0.4351], ["C", 1.0, 0.5, 0.4215], ["C", 0.1667, 0.8333, 0.4215], ["C", 0.0, 0.0, 0.4215], ["C", 0.1667, 0.3333, 0.4215], ["C", 0.3333, 0.6667, 0.4215], ["C", 0.3333, 0.1667, 0.4215], ["C", 0.5, 0.5, 0.4215], ["C", 0.6667, 0.8333, 0.4215], ["C", 0.5, 1.0, 0.4215], ["C", 0.6667, 0.3333, 0.4215], ["C", 0.8333, 0.6667, 0.4215], ["C", 0.8333, 0.1667, 0.4215], ["Si", 1.0, 0.5, 0.38], ["Si", 0.1667, 0.8333, 0.38], ["Si", 0.0, 0.0, 0.38], ["Si", 0.1667, 0.3333, 0.38], ["Si", 0.3333, 0.6667, 0.38], ["Si", 0.3333, 0.1667, 0.38], ["Si", 0.5, 0.5, 0.38], ["Si", 0.6667, 0.8333, 0.38], ["Si", 0.5, 1.0, 0.38], ["Si", 0.6667, 0.3333, 0.38], ["Si", 0.8333, 0.6667, 0.38], ["Si", 0.8333, 0.1667, 0.38], ["C", 0.1667, 0.6667, 0.3661], ["C", 0.3333, 0.0, 0.3661], ["C", 0.1667, 0.1667, 0.3661], ["C", 0.3333, 0.5, 0.3661], ["C", 0.5, 0.8333, 0.3661], ["C", 0.5, 0.3333, 0.3661], ["C", 0.6667, 0.6667, 0.3661], ["C", 0.8333, 0.0, 0.3661], ["C", 0.6667, 0.1667, 0.3661], ["C", 0.8333, 0.5, 0.3661], ["C", 0.0, 0.8333, 0.3661], ["C", 0.0, 0.3333, 0.3661], ["H", 0.1667, 0.6667, 0.3427], ["H", 0.3333, 0.0, 0.3427], ["H", 0.1667, 0.1667, 0.3427], ["H", 0.3333, 0.5, 0.3427], ["H", 0.5, 0.8333, 0.3427], ["H", 0.5, 0.3333, 0.3427], ["H", 0.6667, 0.6667, 0.3427], ["H", 0.8333, 0.0, 0.3427], ["H", 0.6667, 0.1667, 0.3427], ["H", 0.8333, 0.5, 0.3427], ["H", 0.0, 0.8333, 0.3427], ["H", 0.0, 0.3333, 0.3427], ["Si", 0.9983, 0.499, 0.9998], ["Si", 0.1631, 0.8307, 0.9982], ["Si", 0.9984, 0.0011, 0.0022], ["Si", 0.1583, 0.3318, 0.9984], ["Si", 0.3333, 0.6701, 0.9996], ["Si", 0.3306, 0.1767, 1.0], ["Si", 0.4998, 0.5071, 0.0004], ["Si", 0.6716, 0.8352, 0.9996], ["Si", 0.4948, 0.0011, 0.0003], ["Si", 0.6656, 0.3359, 0.0008], ["Si", 0.8334, 0.6685, 0.9996], ["Si", 0.8272, 0.1657, 0.0015], ["C", 0.1656, 0.6671, 0.0131], ["C", 0.3277, 0.0031, 0.0124], ["C", 0.1645, 0.17, 0.0137], ["C", 0.3282, 0.5003, 0.013], ["C", 0.5023, 0.8359, 0.0127], ["C", 0.4987, 0.3379, 0.0137], ["C", 0.6682, 0.6696, 0.0143], ["C", 0.8315, 0.001, 0.0147], ["C", 0.6611, 0.1666, 0.0144], ["C", 0.8337, 0.5022, 0.0134], ["C", 0.0007, 0.8337, 0.014], ["C", 0.9964, 0.3335, 0.0139], ["Si", 0.1663, 0.6666, 0.0549], ["Si", 0.3317, 0.0006, 0.0547], ["Si", 0.1668, 0.1675, 0.0553], ["Si", 0.3319, 0.4999, 0.0547], ["Si", 0.5009, 0.8338, 0.0548], ["Si", 0.4996, 0.334, 0.0552], ["Si", 0.6672, 0.6673, 0.0553], ["Si", 0.8324, 0.9996, 0.0557], ["Si", 0.6654, 0.1664, 0.0555], ["Si", 0.8336, 0.5007, 0.0551], ["Si", 0.0005, 0.833, 0.0552], ["Si", 0.0, 0.3338, 0.0552], ["C", 0.1667, 0.5, 0.0689], ["C", 0.3333, 0.8333, 0.0689], ["C", 0.1667, 1.0, 0.0689], ["C", 0.3333, 0.3333, 0.0689], ["C", 0.5, 0.6667, 0.0689], ["C", 0.5, 0.1667, 0.0689], ["C", 0.6667, 0.5, 0.0689], ["C", 0.8333, 0.8333, 0.0689], ["C", 0.6667, 1.0, 0.0689], ["C", 0.8333, 0.3333, 0.0689], ["C", 0.0, 0.6667, 0.0689], ["C", 0.0, 0.1667, 0.0689], ["Si", 0.1667, 0.5, 0.1104], ["Si", 0.3333, 0.8333, 0.1104], ["Si", 0.1667, 1.0, 0.1104], ["Si", 0.3333, 0.3333, 0.1104], ["Si", 0.5, 0.6667, 0.1104], ["Si", 0.5, 0.1667, 0.1104], ["Si", 0.6667, 0.5, 0.1104], ["Si", 0.8333, 0.8333, 0.1104], ["Si", 0.6667, 1.0, 0.1104], ["Si", 0.8333, 0.3333, 0.1104], ["Si", 0.0, 0.6667, 0.1104], ["Si", 0.0, 0.1667, 0.1104], ["C", 0.1667, 0.6667, 0.1242], ["C", 0.3333, 0.0, 0.1242], ["C", 0.1667, 0.1667, 0.1242], ["C", 0.3333, 0.5, 0.1242], ["C", 0.5, 0.8333, 0.1242], ["C", 0.5, 0.3333, 0.1242], ["C", 0.6667, 0.6667, 0.1242], ["C", 0.8333, 0.0, 0.1242], ["C", 0.6667, 0.1667, 0.1242], ["C", 0.8333, 0.5, 0.1242], ["C", 0.0, 0.8333, 0.1242], ["C", 0.0, 0.3333, 0.1242], ["Si", 0.1667, 0.6667, 0.1656], ["Si", 0.3333, 0.0, 0.1656], ["Si", 0.1667, 0.1667, 0.1656], ["Si", 0.3333, 0.5, 0.1656], ["Si", 0.5, 0.8333, 0.1656], ["Si", 0.5, 0.3333, 0.1656], ["Si", 0.6667, 0.6667, 0.1656], ["Si", 0.8333, 0.0, 0.1656], ["Si", 0.6667, 0.1667, 0.1656], ["Si", 0.8333, 0.5, 0.1656], ["Si", 0.0, 0.8333, 0.1656], ["Si", 0.0, 0.3333, 0.1656], ["C", 1.0, 0.5, 0.1793], ["C", 0.1667, 0.8333, 0.1793], ["C", 0.0, 0.0, 0.1793], ["C", 0.1667, 0.3333, 0.1793], ["C", 0.3333, 0.6667, 0.1793], ["C", 0.3333, 0.1667, 0.1793], ["C", 0.5, 0.5, 0.1793], ["C", 0.6667, 0.8333, 0.1793], ["C", 0.5, 1.0, 0.1793], ["C", 0.6667, 0.3333, 0.1793], ["C", 0.8333, 0.6667, 0.1793], ["C", 0.8333, 0.1667, 0.1793], ["Si", 1.0, 0.5, 0.2208], ["Si", 0.1667, 0.8333, 0.2208], ["Si", 0.0, 0.0, 0.2208], ["Si", 0.1667, 0.3333, 0.2208], ["Si", 0.3333, 0.6667, 0.2208], ["Si", 0.3333, 0.1667, 0.2208], ["Si", 0.5, 0.5, 0.2208], ["Si", 0.6667, 0.8333, 0.2208], ["Si", 0.5, 1.0, 0.2208], ["Si", 0.6667, 0.3333, 0.2208], ["Si", 0.8333, 0.6667, 0.2208], ["Si", 0.8333, 0.1667, 0.2208], ["C", 0.1667, 0.6667, 0.2346], ["C", 0.3333, 0.0, 0.2346], ["C", 0.1667, 0.1667, 0.2346], ["C", 0.3333, 0.5, 0.2346], ["C", 0.5, 0.8333, 0.2346], ["C", 0.5, 0.3333, 0.2346], ["C", 0.6667, 0.6667, 0.2346], ["C", 0.8333, 0.0, 0.2346], ["C", 0.6667, 0.1667, 0.2346], ["C", 0.8333, 0.5, 0.2346], ["C", 0.0, 0.8333, 0.2346], ["C", 0.0, 0.3333, 0.2346], ["H", 0.1667, 0.6667, 0.2581], ["H", 0.3333, 0.0, 0.2581], ["H", 0.1667, 0.1667, 0.2581], ["H", 0.3333, 0.5, 0.2581], ["H", 0.5, 0.8333, 0.2581], ["H", 0.5, 0.3333, 0.2581], ["H", 0.6667, 0.6667, 0.2581], ["H", 0.8333, 0.0, 0.2581], ["H", 0.6667, 0.1667, 0.2581], ["H", 0.8333, 0.5, 0.2581], ["H", 0.0, 0.8333, 0.2581], ["H", 0.0, 0.3333, 0.2581], ["O", 0.1082, 0.7364, 0.9055], ["Hf", 0.5081, 0.1768, 0.9397], ["O", 0.2211, 0.4123, 0.7405], ["N", 0.6612, 0.3339, 0.6369], ["N", 0.1422, 0.3191, 0.6398], ["O", 0.4324, 0.2185, 0.7962], ["O", 0.2091, 0.4952, 0.7928], ["O", 0.6961, 0.8296, 0.9624], ["N", 0.8359, 0.8293, 0.8622], ["O", 0.6099, 0.5695, 0.8516], ["O", 0.9022, 0.2815, 0.6821], ["N", 0.8097, 0.5948, 0.8936], ["Si", 0.9796, 0.0863, 0.7833], ["Hf", 0.9443, 0.6133, 0.9327], ["Si", 0.6556, 0.0226, 0.9027], ["N", 0.9397, 0.6744, 0.8303], ["O", 0.9157, 0.8777, 0.9167], ["O", 0.4989, 0.2554, 0.8552], ["Hf", 0.5103, 0.3424, 0.6625], ["Hf", 0.4829, 0.3768, 0.8255], ["O", 0.348, 0.4285, 0.9193], ["Hf", 0.8474, 0.8296, 0.7444], ["N", 0.3362, 0.1858, 0.6403], ["Si", 0.4581, 0.0939, 0.7824], ["O", 0.471, 0.9998, 0.9645], ["O", 0.8871, 0.4176, 0.9126], ["Hf", 0.7095, 0.3697, 0.8859], ["Si", 0.2367, 0.5514, 0.7594], ["Hf", 0.5124, 0.8556, 0.667], ["N", 0.6897, 0.5262, 0.8005], ["Si", 0.6114, 0.2347, 0.7294], ["O", 0.1364, 0.1793, 0.7985], ["Hf", 0.9999, 0.771, 0.8698], ["O", 0.1971, 0.5044, 0.6878], ["O", 0.1607, 0.8076, 0.962], ["O", 0.2498, 0.0554, 0.6984], ["O", 0.9412, 0.1316, 0.8497], ["O", 0.3677, 0.9241, 0.7926], ["O", 0.1131, 0.5872, 0.7487], ["Si", 0.3116, 0.9692, 0.7174], ["O", 0.666, 0.0275, 0.69], ["N", 0.8656, 0.9099, 0.7014], ["N", 0.8455, 0.6875, 0.9619], ["N", 0.0147, 0.4954, 0.6393], ["Hf", 0.3339, 0.5052, 0.653], ["O", 0.302, 0.6387, 0.907], ["N", 0.8511, 0.4244, 0.7865], ["O", 0.6284, 0.8536, 0.8144], ["N", 0.8959, 0.6619, 0.7509], ["O", 0.1067, 0.4611, 0.8519], ["Hf", 0.8587, 0.0949, 0.7115], ["Hf", 0.5196, 0.8767, 0.7804], ["O", 0.8171, 0.1634, 0.9662], ["Hf", 0.7846, 0.7446, 0.8188], ["O", 0.3453, 0.3769, 0.6889], ["N", 0.8878, 0.9046, 0.7896], ["Hf", 0.473, 0.6454, 0.9343], ["Hf", 0.3314, 0.139, 0.8843], ["O", 0.6401, 0.3798, 0.7473], ["O", 0.1569, 0.822, 0.6377], ["O", 0.3428, 0.8676, 0.6934], ["Si", 0.766, 0.5056, 0.7671], ["Si", 0.7941, 0.2468, 0.7782], ["O", 0.8505, 0.1945, 0.6333], ["Hf", 0.8259, 0.8292, 0.6594], ["O", 0.6449, 0.665, 0.7415], ["Hf", 0.1085, 0.3323, 0.8198], ["N", 0.5965, 0.2597, 0.6941], ["Hf", 0.2325, 0.4601, 0.8818], ["Hf", 0.1643, 0.1232, 0.6677], ["O", 0.6597, 0.3309, 0.9654], ["Hf", 0.7444, 0.0571, 0.8298], ["Si", 0.8567, 0.8457, 0.9498], ["O", 0.1906, 0.1573, 0.9134], ["O", 0.9921, 0.4887, 0.963], ["Si", 0.5453, 0.7335, 0.7316], ["N", 0.6653, 0.8457, 0.6398], ["O", 0.5311, 0.8796, 0.9192], ["O", 0.0306, 0.6621, 0.6999], ["O", 0.9612, 0.0822, 0.7479], ["N", 0.3391, 0.694, 0.6406], ["N", 0.1378, 0.3117, 0.9607], ["N", 0.6313, 0.1167, 0.7937], ["Hf", 0.3087, 0.823, 0.9292], ["O", 0.3476, 0.6913, 0.9635], ["O", 0.5171, 0.3141, 0.9081], ["Si", 0.7096, 0.6692, 0.8795], ["O", 0.3369, 0.2106, 0.9621], ["O", 0.6125, 0.6854, 0.9036], ["O", 0.7632, 0.2226, 0.7414], ["O", 0.9832, 0.9898, 0.9666], ["N", 0.514, 0.5106, 0.6392], ["O", 0.7849, 0.3828, 0.8452], ["Si", 0.8332, 0.5005, 0.8187], ["Si", 0.2092, 0.3793, 0.7063], ["N", 0.4061, 0.6932, 0.755], ["N", 0.0002, 0.995, 0.6399], ["O", 0.6418, 0.0259, 0.8673], ["O", 0.6627, 0.1758, 0.9128], ["O", 0.0823, 0.2143, 0.699], ["N", 0.905, 0.1958, 0.7954], ["O", 0.6591, 0.9066, 0.7438], ["O", 0.5284, 0.0207, 0.6381], ["O", 0.3012, 0.3698, 0.8463], ["O", 0.1785, 0.8593, 0.7392], ["Hf", 0.9809, 0.0535, 0.8873], ["O", 0.131, 0.9942, 0.8677], ["Si", 0.9934, 0.3338, 0.6506], ["Si", 0.2526, 0.2822, 0.9397], ["Hf", 0.6909, 0.1984, 0.6632], ["N", 0.4568, 0.083, 0.743], ["O", 0.8234, 0.0687, 0.9115], ["O", 0.5076, 0.711, 0.6968], ["Si", 0.0534, 0.6885, 0.735], ["Hf", 0.9481, 0.2907, 0.9358], ["N", 0.3645, 0.0142, 0.9099], ["Hf", 0.1493, 0.6784, 0.6656], ["O", 0.0651, 0.2903, 0.9002], ["O", 0.8371, 0.6734, 0.6376], ["O", 0.5, 0.5282, 0.9654]]}, "structure_after_r2scan": {"lattice_angstrom": [[9.228, 5.328, 0.0], [-9.228, 5.328, 0.0], [0.0, 0.0, 45.619]], "sites_fractional": [["Si", 0.0033, 0.5002, 0.6011], ["Si", 0.1661, 0.8328, 0.6016], ["Si", 0.0015, 0.9982, 0.6015], ["Si", 0.1637, 0.3272, 0.6006], ["Si", 0.3353, 0.6743, 0.6018], ["Si", 0.3363, 0.1695, 0.6023], ["Si", 0.509, 0.5023, 0.6017], ["Si", 0.6675, 0.8346, 0.6017], ["Si", 0.5061, 0.0042, 0.6011], ["Si", 0.6683, 0.3343, 0.6002], ["Si", 0.8361, 0.6655, 0.601], ["Si", 0.8372, 0.1687, 0.5969], ["C", 0.1681, 0.6682, 0.5872], ["C", 0.3359, 0.0011, 0.5888], ["C", 0.1681, 0.165, 0.5873], ["C", 0.3349, 0.5015, 0.5897], ["C", 0.5019, 0.8359, 0.5873], ["C", 0.5014, 0.3341, 0.5866], ["C", 0.6704, 0.6691, 0.5871], ["C", 0.8352, 0.9997, 0.5869], ["C", 0.6688, 0.1676, 0.586], ["C", 0.8367, 0.5004, 0.5872], ["C", 0.0018, 0.8332, 0.587], ["C", 0.004, 0.3355, 0.5855], ["Si", 0.1668, 0.6669, 0.5458], ["Si", 0.3337, 0.0002, 0.5464], ["Si", 0.1668, 0.1661, 0.5458], ["Si", 0.3336, 0.5003, 0.5464], ["Si", 0.5001, 0.8337, 0.5458], ["Si", 0.5, 0.3335, 0.5457], ["Si", 0.6673, 0.667, 0.5459], ["Si", 0.8336, 0.9991, 0.5455], ["Si", 0.6663, 0.1665, 0.5451], ["Si", 0.834, 0.5002, 0.5458], ["Si", 0.0003, 0.8333, 0.5458], ["Si", 0.0011, 0.3342, 0.5449], ["C", 0.1667, 0.5, 0.5319], ["C", 0.3333, 0.8333, 0.5319], ["C", 0.1667, 1.0, 0.5319], ["C", 0.3333, 0.3333, 0.5319], ["C", 0.5, 0.6667, 0.5319], ["C", 0.5, 0.1667, 0.5319], ["C", 0.6667, 0.5, 0.5319], ["C", 0.8333, 0.8333, 0.5319], ["C", 0.6667, 1.0, 0.5319], ["C", 0.8333, 0.3333, 0.5319], ["C", 0.0, 0.6667, 0.5319], ["C", 0.0, 0.1667, 0.5319], ["Si", 0.1667, 0.5, 0.4903], ["Si", 0.3333, 0.8333, 0.4903], ["Si", 0.1667, 1.0, 0.4903], ["Si", 0.3333, 0.3333, 0.4903], ["Si", 0.5, 0.6667, 0.4903], ["Si", 0.5, 0.1667, 0.4903], ["Si", 0.6667, 0.5, 0.4903], ["Si", 0.8333, 0.8333, 0.4903], ["Si", 0.6667, 1.0, 0.4903], ["Si", 0.8333, 0.3333, 0.4903], ["Si", 0.0, 0.6667, 0.4903], ["Si", 0.0, 0.1667, 0.4903], ["C", 0.1667, 0.6667, 0.4765], ["C", 0.3333, 0.0, 0.4765], ["C", 0.1667, 0.1667, 0.4765], ["C", 0.3333, 0.5, 0.4765], ["C", 0.5, 0.8333, 0.4765], ["C", 0.5, 0.3333, 0.4765], ["C", 0.6667, 0.6667, 0.4765], ["C", 0.8333, 0.0, 0.4765], ["C", 0.6667, 0.1667, 0.4765], ["C", 0.8333, 0.5, 0.4765], ["C", 0.0, 0.8333, 0.4765], ["C", 0.0, 0.3333, 0.4765], ["Si", 0.1667, 0.6667, 0.4351], ["Si", 0.3333, 0.0, 0.4351], ["Si", 0.1667, 0.1667, 0.4351], ["Si", 0.3333, 0.5, 0.4351], ["Si", 0.5, 0.8333, 0.4351], ["Si", 0.5, 0.3333, 0.4351], ["Si", 0.6667, 0.6667, 0.4351], ["Si", 0.8333, 0.0, 0.4351], ["Si", 0.6667, 0.1667, 0.4351], ["Si", 0.8333, 0.5, 0.4351], ["Si", 0.0, 0.8333, 0.4351], ["Si", 0.0, 0.3333, 0.4351], ["C", 1.0, 0.5, 0.4215], ["C", 0.1667, 0.8333, 0.4215], ["C", 0.0, 0.0, 0.4215], ["C", 0.1667, 0.3333, 0.4215], ["C", 0.3333, 0.6667, 0.4215], ["C", 0.3333, 0.1667, 0.4215], ["C", 0.5, 0.5, 0.4215], ["C", 0.6667, 0.8333, 0.4215], ["C", 0.5, 1.0, 0.4215], ["C", 0.6667, 0.3333, 0.4215], ["C", 0.8333, 0.6667, 0.4215], ["C", 0.8333, 0.1667, 0.4215], ["Si", 1.0, 0.5, 0.38], ["Si", 0.1667, 0.8333, 0.38], ["Si", 0.0, 0.0, 0.38], ["Si", 0.1667, 0.3333, 0.38], ["Si", 0.3333, 0.6667, 0.38], ["Si", 0.3333, 0.1667, 0.38], ["Si", 0.5, 0.5, 0.38], ["Si", 0.6667, 0.8333, 0.38], ["Si", 0.5, 1.0, 0.38], ["Si", 0.6667, 0.3333, 0.38], ["Si", 0.8333, 0.6667, 0.38], ["Si", 0.8333, 0.1667, 0.38], ["C", 0.1667, 0.6667, 0.3661], ["C", 0.3333, 0.0, 0.3661], ["C", 0.1667, 0.1667, 0.3661], ["C", 0.3333, 0.5, 0.3661], ["C", 0.5, 0.8333, 0.3661], ["C", 0.5, 0.3333, 0.3661], ["C", 0.6667, 0.6667, 0.3661], ["C", 0.8333, 0.0, 0.3661], ["C", 0.6667, 0.1667, 0.3661], ["C", 0.8333, 0.5, 0.3661], ["C", 0.0, 0.8333, 0.3661], ["C", 0.0, 0.3333, 0.3661], ["H", 0.1667, 0.6667, 0.3427], ["H", 0.3333, 0.0, 0.3427], ["H", 0.1667, 0.1667, 0.3427], ["H", 0.3333, 0.5, 0.3427], ["H", 0.5, 0.8333, 0.3427], ["H", 0.5, 0.3333, 0.3427], ["H", 0.6667, 0.6667, 0.3427], ["H", 0.8333, 0.0, 0.3427], ["H", 0.6667, 0.1667, 0.3427], ["H", 0.8333, 0.5, 0.3427], ["H", 0.0, 0.8333, 0.3427], ["H", 0.0, 0.3333, 0.3427], ["Si", 0.9976, 0.496, 0.9996], ["Si", 0.1622, 0.8278, 0.9982], ["Si", 0.9973, 0.9979, 0.0019], ["Si", 0.1585, 0.329, 0.9984], ["Si", 0.3326, 0.667, 0.9995], ["Si", 0.3299, 0.1729, 0.0], ["Si", 0.4989, 0.5038, 0.0003], ["Si", 0.6703, 0.8321, 0.9996], ["Si", 0.4942, 0.9979, 0.0002], ["Si", 0.6649, 0.3329, 0.0003], ["Si", 0.8319, 0.6652, 0.9998], ["Si", 0.8266, 0.1627, 0.0012], ["C", 0.165, 0.6643, 0.0131], ["C", 0.3274, 0.0006, 0.0124], ["C", 0.1637, 0.1666, 0.0136], ["C", 0.3279, 0.4979, 0.0129], ["C", 0.5014, 0.8333, 0.0126], ["C", 0.4983, 0.3352, 0.0135], ["C", 0.6667, 0.6665, 0.0143], ["C", 0.831, 0.9987, 0.0145], ["C", 0.661, 0.1642, 0.0142], ["C", 0.8327, 0.4991, 0.0132], ["C", 0.9997, 0.8313, 0.0139], ["C", 0.9958, 0.3308, 0.0137], ["Si", 0.1661, 0.6659, 0.0548], ["Si", 0.3315, 0.0002, 0.0546], ["Si", 0.1665, 0.1668, 0.0552], ["Si", 0.3317, 0.4994, 0.0547], ["Si", 0.501, 0.8333, 0.0548], ["Si", 0.4996, 0.3336, 0.0551], ["Si", 0.6669, 0.6668, 0.0553], ["Si", 0.8323, 0.9992, 0.0555], ["Si", 0.6654, 0.166, 0.0553], ["Si", 0.8334, 0.5, 0.0549], ["Si", 0.0004, 0.8326, 0.0551], ["Si", 0.9998, 0.3333, 0.0551], ["C", 0.1667, 0.5, 0.0689], ["C", 0.3333, 0.8333, 0.0689], ["C", 0.1667, 1.0, 0.0689], ["C", 0.3333, 0.3333, 0.0689], ["C", 0.5, 0.6667, 0.0689], ["C", 0.5, 0.1667, 0.0689], ["C", 0.6667, 0.5, 0.0689], ["C", 0.8333, 0.8333, 0.0689], ["C", 0.6667, 1.0, 0.0689], ["C", 0.8333, 0.3333, 0.0689], ["C", 0.0, 0.6667, 0.0689], ["C", 0.0, 0.1667, 0.0689], ["Si", 0.1667, 0.5, 0.1104], ["Si", 0.3333, 0.8333, 0.1104], ["Si", 0.1667, 1.0, 0.1104], ["Si", 0.3333, 0.3333, 0.1104], ["Si", 0.5, 0.6667, 0.1104], ["Si", 0.5, 0.1667, 0.1104], ["Si", 0.6667, 0.5, 0.1104], ["Si", 0.8333, 0.8333, 0.1104], ["Si", 0.6667, 1.0, 0.1104], ["Si", 0.8333, 0.3333, 0.1104], ["Si", 0.0, 0.6667, 0.1104], ["Si", 0.0, 0.1667, 0.1104], ["C", 0.1667, 0.6667, 0.1242], ["C", 0.3333, 0.0, 0.1242], ["C", 0.1667, 0.1667, 0.1242], ["C", 0.3333, 0.5, 0.1242], ["C", 0.5, 0.8333, 0.1242], ["C", 0.5, 0.3333, 0.1242], ["C", 0.6667, 0.6667, 0.1242], ["C", 0.8333, 0.0, 0.1242], ["C", 0.6667, 0.1667, 0.1242], ["C", 0.8333, 0.5, 0.1242], ["C", 0.0, 0.8333, 0.1242], ["C", 0.0, 0.3333, 0.1242], ["Si", 0.1667, 0.6667, 0.1656], ["Si", 0.3333, 0.0, 0.1656], ["Si", 0.1667, 0.1667, 0.1656], ["Si", 0.3333, 0.5, 0.1656], ["Si", 0.5, 0.8333, 0.1656], ["Si", 0.5, 0.3333, 0.1656], ["Si", 0.6667, 0.6667, 0.1656], ["Si", 0.8333, 0.0, 0.1656], ["Si", 0.6667, 0.1667, 0.1656], ["Si", 0.8333, 0.5, 0.1656], ["Si", 0.0, 0.8333, 0.1656], ["Si", 0.0, 0.3333, 0.1656], ["C", 1.0, 0.5, 0.1793], ["C", 0.1667, 0.8333, 0.1793], ["C", 0.0, 0.0, 0.1793], ["C", 0.1667, 0.3333, 0.1793], ["C", 0.3333, 0.6667, 0.1793], ["C", 0.3333, 0.1667, 0.1793], ["C", 0.5, 0.5, 0.1793], ["C", 0.6667, 0.8333, 0.1793], ["C", 0.5, 1.0, 0.1793], ["C", 0.6667, 0.3333, 0.1793], ["C", 0.8333, 0.6667, 0.1793], ["C", 0.8333, 0.1667, 0.1793], ["Si", 1.0, 0.5, 0.2208], ["Si", 0.1667, 0.8333, 0.2208], ["Si", 0.0, 0.0, 0.2208], ["Si", 0.1667, 0.3333, 0.2208], ["Si", 0.3333, 0.6667, 0.2208], ["Si", 0.3333, 0.1667, 0.2208], ["Si", 0.5, 0.5, 0.2208], ["Si", 0.6667, 0.8333, 0.2208], ["Si", 0.5, 1.0, 0.2208], ["Si", 0.6667, 0.3333, 0.2208], ["Si", 0.8333, 0.6667, 0.2208], ["Si", 0.8333, 0.1667, 0.2208], ["C", 0.1667, 0.6667, 0.2346], ["C", 0.3333, 0.0, 0.2346], ["C", 0.1667, 0.1667, 0.2346], ["C", 0.3333, 0.5, 0.2346], ["C", 0.5, 0.8333, 0.2346], ["C", 0.5, 0.3333, 0.2346], ["C", 0.6667, 0.6667, 0.2346], ["C", 0.8333, 0.0, 0.2346], ["C", 0.6667, 0.1667, 0.2346], ["C", 0.8333, 0.5, 0.2346], ["C", 0.0, 0.8333, 0.2346], ["C", 0.0, 0.3333, 0.2346], ["H", 0.1667, 0.6667, 0.2581], ["H", 0.3333, 0.0, 0.2581], ["H", 0.1667, 0.1667, 0.2581], ["H", 0.3333, 0.5, 0.2581], ["H", 0.5, 0.8333, 0.2581], ["H", 0.5, 0.3333, 0.2581], ["H", 0.6667, 0.6667, 0.2581], ["H", 0.8333, 0.0, 0.2581], ["H", 0.6667, 0.1667, 0.2581], ["H", 0.8333, 0.5, 0.2581], ["H", 0.0, 0.8333, 0.2581], ["H", 0.0, 0.3333, 0.2581], ["O", 0.0997, 0.7234, 0.9057], ["Hf", 0.505, 0.1682, 0.9399], ["O", 0.2174, 0.3927, 0.7408], ["N", 0.6606, 0.3247, 0.6372], ["N", 0.147, 0.3166, 0.6397], ["O", 0.4281, 0.1985, 0.7964], ["O", 0.2073, 0.4738, 0.7931], ["O", 0.6946, 0.8246, 0.9623], ["N", 0.8313, 0.8139, 0.8617], ["O", 0.6056, 0.5532, 0.8509], ["O", 0.9059, 0.2741, 0.6821], ["N", 0.8015, 0.5805, 0.8934], ["Si", 0.975, 0.0664, 0.7834], ["Hf", 0.9346, 0.6021, 0.9326], ["Si", 0.6507, 0.0111, 0.903], ["N", 0.9367, 0.6578, 0.8306], ["O", 0.9075, 0.8657, 0.9165], ["O", 0.4987, 0.2391, 0.8551], ["Hf", 0.5107, 0.3328, 0.6625], ["Hf", 0.4792, 0.3575, 0.8255], ["O", 0.3462, 0.4178, 0.9192], ["Hf", 0.8504, 0.8134, 0.7434], ["N", 0.3362, 0.1789, 0.64], ["Si", 0.4556, 0.076, 0.782], ["O", 0.4708, 0.9942, 0.9644], ["O", 0.8818, 0.407, 0.9125], ["Hf", 0.7035, 0.3556, 0.8858], ["Si", 0.2358, 0.5319, 0.7599], ["Hf", 0.5143, 0.8504, 0.6666], ["N", 0.6892, 0.5081, 0.8004], ["Si", 0.6096, 0.2202, 0.7291], ["O", 0.1313, 0.1571, 0.7988], ["Hf", 0.9968, 0.7588, 0.8695], ["O", 0.1943, 0.4901, 0.6883], ["O", 0.1595, 0.8044, 0.9621], ["O", 0.2474, 0.0421, 0.6981], ["O", 0.936, 0.1184, 0.8497], ["O", 0.3662, 0.9051, 0.7917], ["O", 0.1163, 0.5732, 0.749], ["Si", 0.3093, 0.9564, 0.7173], ["O", 0.6691, 0.0192, 0.6895], ["N", 0.8647, 0.898, 0.701], ["N", 0.8425, 0.6815, 0.9621], ["N", 0.0172, 0.4902, 0.6391], ["Hf", 0.3396, 0.5028, 0.6546], ["O", 0.296, 0.6267, 0.9069], ["N", 0.8514, 0.4079, 0.7865], ["O", 0.6277, 0.8408, 0.8142], ["N", 0.8951, 0.643, 0.7503], ["O", 0.1109, 0.449, 0.8512], ["Hf", 0.8602, 0.083, 0.7115], ["Hf", 0.5177, 0.8578, 0.78], ["O", 0.8159, 0.1577, 0.9658], ["Hf", 0.7818, 0.7264, 0.8185], ["O", 0.3453, 0.3651, 0.6893], ["N", 0.8834, 0.8836, 0.7886], ["Hf", 0.4697, 0.6374, 0.9342], ["Hf", 0.3265, 0.1287, 0.8842], ["O", 0.6383, 0.3631, 0.7477], ["O", 0.1564, 0.8163, 0.6376], ["O", 0.3432, 0.8575, 0.6933], ["Si", 0.7661, 0.4885, 0.7671], ["Si", 0.7927, 0.2304, 0.778], ["O", 0.8546, 0.1922, 0.6331], ["Hf", 0.8252, 0.8208, 0.6589], ["O", 0.648, 0.6513, 0.739], ["Hf", 0.1051, 0.3112, 0.8204], ["N", 0.5965, 0.2484, 0.6939], ["Hf", 0.2329, 0.449, 0.882], ["Hf", 0.1642, 0.1129, 0.6671], ["O", 0.6591, 0.3266, 0.9647], ["Hf", 0.738, 0.0436, 0.8302], ["Si", 0.8538, 0.8389, 0.9501], ["O", 0.1858, 0.1475, 0.9136], ["O", 0.9904, 0.4831, 0.9628], ["Si", 0.5435, 0.7164, 0.7307], ["N", 0.6661, 0.8386, 0.6394], ["O", 0.5253, 0.8688, 0.9194], ["O", 0.0324, 0.647, 0.6999], ["O", 0.9587, 0.0646, 0.7479], ["N", 0.3394, 0.6872, 0.6406], ["N", 0.1378, 0.3074, 0.9606], ["N", 0.6287, 0.1005, 0.793], ["Hf", 0.3017, 0.8125, 0.9294], ["O", 0.3452, 0.684, 0.9634], ["O", 0.5117, 0.3015, 0.9077], ["Si", 0.7029, 0.6553, 0.879], ["O", 0.3341, 0.203, 0.962], ["O", 0.6009, 0.6728, 0.9018], ["O", 0.7616, 0.2075, 0.7411], ["O", 0.9812, 0.9841, 0.9662], ["N", 0.5142, 0.5019, 0.6394], ["O", 0.7817, 0.3649, 0.8452], ["Si", 0.832, 0.4833, 0.8188], ["Si", 0.2079, 0.3647, 0.7065], ["N", 0.4071, 0.6709, 0.7553], ["N", 0.9986, 0.9887, 0.6395], ["O", 0.6353, 0.0095, 0.8675], ["O", 0.6569, 0.1641, 0.9125], ["O", 0.0816, 0.2004, 0.6989], ["N", 0.9019, 0.177, 0.795], ["O", 0.6517, 0.8893, 0.7429], ["O", 0.5313, 0.0139, 0.6378], ["O", 0.2966, 0.3461, 0.8471], ["O", 0.1757, 0.8448, 0.739], ["Hf", 0.9768, 0.042, 0.8877], ["O", 0.1258, 0.9816, 0.868], ["Si", 0.9985, 0.3303, 0.6509], ["Si", 0.2494, 0.2733, 0.9398], ["Hf", 0.6959, 0.1921, 0.6633], ["N", 0.4542, 0.0684, 0.7426], ["O", 0.8184, 0.057, 0.9111], ["O", 0.5025, 0.6962, 0.6958], ["Si", 0.0545, 0.6721, 0.7351], ["Hf", 0.9489, 0.2869, 0.9362], ["N", 0.3578, 0.0037, 0.9101], ["Hf", 0.1506, 0.6726, 0.665], ["O", 0.0615, 0.2817, 0.9003], ["O", 0.8382, 0.668, 0.6369], ["O", 0.4981, 0.5217, 0.9652]]}, "definitions": "The barrier for holes is the channel's valence edge less the insulator's, and that for electrons is the insulator's conduction edge less the channel's. By our own rule, the glass's valence edge passes over one filled level for every 20 anions, which in oxides usually puts it 0.2 to 0.7 eV under the highest, and with nitrogen can put it further. Its conduction edge passes over up to as many empty levels that are spread over fewer than ten atoms.", "run_times": ["r²SCAN and HSE06 on the channel's crystal (8 atoms): 8 s on 16 vCPUs (Intel Xeon).", "melt, quench and vibrations of the glass with PET-MAD, 6 runs (110 atoms): 1,594 to 2,235 s each on 4 vCPUs (AMD EPYC).", "r²SCAN relaxation of the glass in the DFT code, 6 runs (110 atoms): 132 to 493 s each on 16 vCPUs (AMD EPYC, Intel Xeon).", "levels of the glass in the DFT code, once with HSE06 and twice with dielectric-dependent PBE0, 6 runs (110 atoms): 408 to 631 s each on 16 vCPUs (AMD EPYC, Intel Xeon).", "melt and quench of the insulator on the channel with PET-MAD, 10 runs (288 atoms): 636 to 1,786 s each on 16 vCPUs (AMD EPYC, Intel Xeon).", "r²SCAN relaxation of the stack in the DFT code, 10 runs (384 atoms): 231 to 625 s each on 16 vCPUs (AMD EPYC, Intel Xeon)."]}